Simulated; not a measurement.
{"formula": "PdNF", "space_group": "P-1", "property": "surface energy and work function", "of": {"face": "(1 0 1)", "termination": "F, with Pd at 0.32 Å beneath it as cut"}, "method": {"name": "r²SCAN+rVV10 on a slab", "program": "dft", "known_error": "In our r²SCAN tests, work functions were 0.2 eV too low on average and up to 0.7 (37 faces of 16 crystals), and five elements' mean surface energies within 21% of measurement; compounds' are untested."}, "notes": ["The surface stress is rough: in our test on one face of a metal, it went from 0.8 to 1.9 N/m with the mesh and the thickness.", "The cut breaks 3.5 Pd–Pd (2.55 Å) bonds per nm², for the two new faces together.", "The slab is bare and stoichiometric. A learned potential (PET-OMat) chose its cut and starting positions, from which r²SCAN+rVV10 relaxed it. A reconstruction may have been missed, and no other thickness was tried."], "caution": "Some of these results are doubtful; see the notes after them.", "values": {"surface_energy_J_per_m2": 0.53, "work_function_eV": 5.19, "tensile_surface_stress_averaged_over_directions_N_per_m": -0.8, "outer_atoms_move_out_from_slab_middle_A": {"F": -0.34}}, "structure": {"cell": {"a": 3.085, "b": 5.086, "c": 5.495, "alpha": 83.25, "beta": 75.62, "gamma": 78.21}, "sites": [["Pd", "2i", 0.2125, 0.2888, 0.099], ["N", "2i", 0.0389, 0.4538, 0.4086], ["F", "2i", 0.419, 0.1053, 0.7792]], "relaxed_in": "r²SCAN+rVV10", "starting_structure": "a calculated one from the Alexandria database", "slab": {"atoms": 30, "thickness_A": 14.3, "surface_cell": {"a": 5.09, "b": 5.59, "gamma": 89.8}}}, "ground_state": {"method": "r²SCAN+rVV10", "program": "dft", "energy_above_hull_meV_per_atom": 111, "magnetic_order": "none"}, "notes_on_the_results": {"notes": ["Relaxing moves F atoms by up to 1.3 Å, so the values are of a face that has rearranged, and may no longer end as it was cut."]}, "run_times": {"this_property": ["The learned potential PET-OMat, first guess at the structure, which DFT may not use (6 atoms): 12 s on 4 vCPUs (AMD EPYC).", "The learned potential PET-OMat, screening and relaxations of candidate slabs, 3 runs (at most 112 atoms): from 63 s (1 face) to 5.1 min (15 faces) on 16 vCPUs (AMD EPYC), summing to 7.7 min.", "r²SCAN+rVV10 relaxation in a fixed cell, 3 runs (30 atoms, cell with vacuum): from 76 s to 3.2 min (both of those: 56 k-points, 7 steps) on 16 vCPUs (Intel Xeon), summing to 6.3 min.", "r²SCAN+rVV10 single point, 6 runs: from 24 s (6 atoms, 2,640 k-points) to 1.7 min (30 atoms, 110 k-points, cell with vacuum) on 16 vCPUs (Intel Xeon), summing to 5.5 min.", "Together these used 5.2 vCPU-hours.", "These runs were for 3 cuts of its faces together."]}}